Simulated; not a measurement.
{"formula": "SrPd2", "space_group": "P6_3/mmc", "property": "plasma frequency and Fermi velocity", "method": {"name": "r²SCAN", "program": "The DFT code and BoltzTraP2 26.3.1", "known_error": "In our tests on 28 metals, its plasma frequencies missed the measured ones by 13% in the median and were mostly too high, most of all in the magnets Fe and FeSn, at 1.7 and 2.6 times the measured."}, "notes": ["BoltzTraP2 interpolated the bands from 198 irreducible k-points. The sums over the Fermi surface are at 300 K, without spin–orbit coupling. The plasma frequency is Drude's, unscreened. All electrons are taken to have one mean free path λ, which isn't calculated. Correlations that make electrons heavier are left out."], "values": {"plasma_frequency_eV": 2.41, "rms_fermi_velocity_1e5_m_per_s": 4.57, "resistivity_times_mean_free_path_1e-16_ohm_m2": 42.2, "lowest_plasma_frequency_eV": 1.89, "highest_plasma_frequency_eV": 2.64, "resistivity_times_mean_free_path_along_best_axis_1e-16_ohm_m2": 36.6, "resistivity_times_mean_free_path_along_worst_axis_1e-16_ohm_m2": 60.8}, "structure": {"cell": {"a": 5.544, "c": 9.15}, "sites": [["Sr", "4f", "1/3", "2/3", 0.0662], ["Pd", "2a", 0, 0, 0], ["Pd", "6h", 0.8324, 0.6648, 0.25]], "relaxed_in": "r²SCAN", "starting_structure": "a calculated one from the Alexandria database"}, "ground_state": {"method": "r²SCAN", "program": "dft", "energy_above_hull_meV_per_atom": 32, "magnetic_order": "none"}, "notes_on_the_results": {"notes": ["The plasma frequency is 2.64 eV in the ab plane and 1.89 along c, with a root mean square of 2.41. On their own k-mesh, these sums have 0.22 states per eV and atom at the Fermi level.", "The resistivity times λ is 36.6 × 10⁻¹⁶ Ω m² in the ab plane and 60.8 along c, with a harmonic mean of 42.2.", "The remaining notes are on the crystal's structure and ground state.", "The crystal lies 32 meV per atom above another structure of this formula, a measured one (COD 2310982) in space group Fd-3m."]}, "run_times": {"this_property": ["r²SCAN single point with band energies (12 atoms, 245 k-points, bands at 36 k-points): 32 s on 4 vCPUs (Intel Xeon).", "r²SCAN single point with band energies, 4 runs (12 atoms, 245 k-points): from 11 s (bands at 76 k-points) to 41 s (bands at 320 k-points) on 16 vCPUs (Intel Xeon), summing to 1.8 min.", "BoltzTraP2, band interpolation and Boltzmann transport, 3 runs (12 atoms, 7 bands): from 3 s (36 irreducible k-points) to 4 s (198 irreducible k-points) on 4 vCPUs (Intel Xeon), summing to 10 s.", "Together these used 31 vCPU-minutes."]}}